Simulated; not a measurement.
{"material": "Fd-3m ScNi₂(111) on P4/mmm MnPt(110)", "family": "joints between two conductors", "design": {"substrate": "MnPt", "film": "ScNi2", "fit": 1}, "method": "One abrupt interface between two stoichiometric slabs in vacuum, at 0 K, with the film strained to the substrate. Indices are on the axes of each space group's standard setting. Each crystal was relaxed beforehand in r²SCAN+rVV10 in VASP. The learned potential PET-MAD ranked its faces and endings, and with D3 chose the arrangement, and but for magnetic metals and some other magnets set the film's thinning and inner displacements and each slab's far face, which DFT holds as they are. r²SCAN+rVV10 in our DFT code (PAW, 480 eV, dipole correction) relaxed up to 6 Å on each side of the interface, and the same atoms of each slab alone, for up to three pairs of endings. The values are those of the pair with the highest work of separation less the cost of its two cuts, which is the potential's less what the bare slabs gain in DFT.", "check_against_measurements": {"summary": "The works were compared with published values for 30 pairs. The 6 pairs of solid elements, whose values rest on estimated surface energies, were 0.27 J/m² off (root mean square), but the 24 of a metal on a carbide, nitride or boride, mostly measured as liquid drops and then raised by 28% (the median by which the solid metals' calculated surface energies exceed their liquids' measured surface tensions), were 1.3 J/m² too high on average, and their differences hardly beat predicting none (1.15 against 1.26 J/m²). The work functions of 41 faces, nearly all of elements, were 0.31 eV off, and 0.11 eV too low on average. Works between other compounds, and the distance, are unchecked. About a fifth of the library was added after this comparison: most of its magnets, ordered alloys and semimetals, every crystal of over 24 atoms, and those with Pr, Nd or a noble gas.", "properties": {"work of separation": {"bar": "missed, with an error in a change of 1.18 J/m², against a bar of 0.45 and 1.44 for predicting no change", "least_change_taken_as_resolved": "1.45 J/m²"}, "contact potential": {"bar": "missed, with an error in a change of 0.41 eV, against a bar of 0.30 and 0.82 for predicting no change", "least_change_taken_as_resolved": "0.45 eV"}}}, "warnings": ["r²SCAN often makes a magnetic metal's moments too large, as it may MnPt's.", "Nothing tests how far the two crystals would react in time, or whether this interface could be grown. Other faces, endings or oxygen contents can give very different values."], "substrate": {"formula": "MnPt", "space_group": "P4/mmm", "lattice_lengths_A": [2.826, 2.826, 3.649], "face": "(110)", "cells_in_the_ending": 1, "outer_planes_before_relaxing": "MnPt, MnPt at 2.0 Å", "on_the_relaxed_bare_face": "each element's outermost atom lies at a depth of 0.0 Å for Mn and 0.2 Å for Pt", "bare_work_function_eV": 4.58}, "film": {"formula": "ScNi2", "space_group": "Fd-3m", "lattice_lengths_A": [6.838, 6.838, 6.838], "face": "(111)", "cells_in_the_ending": 1, "outer_planes_before_relaxing": "Ni₃, Sc at 1.5 Å, Ni at 2.0 Å, Sc at 2.5 Å", "on_the_relaxed_bare_face": "each element's outermost atom lies at a depth of 0.0 Å for Ni and 1.2 Å for Sc", "note": "The lattice lengths are the unstrained crystal's, and the bare levels the strained film's.", "bare_work_function_eV": 4.83}, "fit": "3 cells of ScNi₂(111) on 4 of MnPt(110), with [11-2] along [1-10], in 58.3 Å² and 102 atoms; the film is strained by +0.6% and −4.6% in the plane and +1.6% along its normal", "values": {"work_of_separation_J_per_m2": 3.78, "shortest_distance_across_A": 2.39, "contact_potential_eV": 0.25}, "standard_errors": {}, "definitions": {"work_of_separation_J_per_m2": "The energy to part the interface into two relaxed slabs, with the film still strained.", "shortest_distance_across_A": "The shortest distance between an atom of the substrate and one of the film.", "contact_potential_eV": "The film's work function less the substrate's, on the bare faces that join."}, "search": ["the learned potential PET-MAD, with D3's dispersion, relaxed 30 placings of 3 pairs of endings, and has a work of separation of 4.73 J/m² for this one", "MnPt ends, before relaxing and in one cell of its face, in MnPt, MnPt at 2.0 Å", "ScNi₂ ends, before relaxing and in one cell of its face, in Ni₃, Sc at 1.5 Å, Ni at 2.0 Å, Sc at 2.5 Å", "MnPt's (110) is (100) on the fcc-like axes that are often used for it", "the potential has no spin, and was given V in place of Mn", "in the search, magnetic MnPt kept its bulk's structure throughout"], "other_endings": ["in the same DFT with ScNi₂ ending in Sc, Ni at 0.5 Å, Sc at 1.0 Å, Ni₃ at 2.5 Å, which ranks 0.17 J/m² behind: contact potential −0.88 eV and work of separation 3.61 J/m², with a bare work function of 3.70 eV for ScNi₂ and Ni–Mn nearest across (its joined cell's furthest atom, of Sc, moved 0.44 Å)"], "bonding": "shortest distance across 2.39 Å (Ni–Mn, the film's atom first); contacts within 1.17 times their covalent radii and 0.7 Å of both atoms' shortest: Ni–Mn 18.9 per nm² at 2.39–3.04 Å, Ni–Pt 15.4 per nm² at 2.43–2.70 Å", "magnetism": ["bulk MnPt is antiferromagnetic, with 4.0 µB on Mn, which came lowest from 6 collinear starts in VASP's r²SCAN before it was relaxed, by 72 meV for each magnetic atom; longer and non-collinear orders weren't tried, and the real crystal's may differ", "in our DFT code's spheres, which differ from VASP's, its magnetic atoms nearest the interface have 3.8 to 4.0 µB on Mn, against 4.2 µB on Mn at the bare face; inside the slab they have 4.0 µB on Mn", "MnPt's cells are counted as magnetic ones, and its slab's moments needn't cancel", "with spins started as in the bulk, the joined cell has 1.7 µB, and its parts −0.1"], "moments_of_the_structures_atoms_bohr_magnetons": [-0.04, -4.23, 4.04, -0.01, -0.0, -4.02, 4.0, -0.01, -0.0, -3.95, 3.92, 0.09, -0.04, -4.23, 4.04, -0.01, -0.0, -4.03, 4.01, 0.0, 0.02, -3.94, 3.8, 0.06, -0.04, -4.23, 4.04, -0.01, -0.0, -4.02, 4.01, -0.01, 0.02, -3.97, 4.05, 0.07, -0.04, -4.23, 4.04, -0.01, -0.0, -4.03, 4.01, -0.0, 0.02, -3.95, 3.77, 0.06, 0.03, -0.02, 0.01, 0.01, 0.01, 0.01, -0.0, 0.02, -0.01, 0.02, 0.03, 0.02, -0.03, 0.12, -0.06, 0.3, 0.19, 0.23, 0.02, -0.01, 0.01, 0.01, 0.01, 0.02, -0.01, 0.03, -0.01, 0.02, 0.04, 0.01, -0.03, 0.12, -0.06, 0.16, 0.28, 0.33, 0.03, -0.01, 0.01, 0.02, 0.02, 0.01, -0.01, 0.01, -0.02, 0.04, 0.01, 0.04, -0.02, 0.19, -0.07, 0.24, 0.33, 0.15], "structure": {"cell_A": [[0.0, 7.992, 0.0], [-7.298, -3.996, 0.0], [0.0, 0.0, 35.84]], "symbols": "Pt Mn Mn Pt Pt Mn Mn Pt Pt Mn Mn Pt Pt Mn Mn Pt Pt Mn Mn Pt Pt Mn Mn Pt Pt Mn Mn Pt Pt Mn Mn Pt Pt Mn Mn Pt Pt Mn Mn Pt Pt Mn Mn Pt Pt Mn Mn Pt Sc Ni Sc Ni Ni Ni Sc Ni Sc Ni Ni Ni Sc Ni Sc Ni Ni Ni Sc Ni Sc Ni Ni Ni Sc Ni Sc Ni Ni Ni Sc Ni Sc Ni Ni Ni Sc Ni Sc Ni Ni Ni Sc Ni Sc Ni Ni Ni Sc Ni Sc Ni Ni Ni", "substrate_atoms": 48, "positions_from_the_learned_potential_A": [[-1.82, 0.0, 6.68], [-3.65, 2.0, 6.68], [-3.65, 0.0, 8.68], [-1.82, 2.0, 8.68], [-1.82, 0.0, 10.67], [-3.65, 2.0, 10.67], [-3.65, 0.0, 12.67], [-1.82, 2.0, 12.67], [-1.82, 0.0, 14.67], [-3.65, 2.0, 14.67], [-3.65, 0.0, 16.67], [-1.82, 2.0, 16.67], [-1.82, 4.0, 6.68], [-3.65, 5.99, 6.68], [-3.65, 4.0, 8.68], [-1.82, 5.99, 8.68], [-1.82, 4.0, 10.67], [-3.65, 5.99, 10.67], [-3.65, 4.0, 12.67], [-1.82, 5.99, 12.67], [-1.82, 4.0, 14.67], [-3.65, 5.99, 14.67], [-3.65, 4.0, 16.67], [-1.82, 5.99, 16.67], [-5.47, 4.0, 6.68], [0.0, 2.0, 6.68], [0.0, 0.0, 8.68], [-5.47, -2.0, 8.68], [-5.47, 4.0, 10.67], [0.0, 2.0, 10.67], [0.0, 0.0, 12.67], [-5.47, -2.0, 12.67], [-5.47, 4.0, 14.67], [0.0, 2.0, 14.67], [0.0, 0.0, 16.67], [-5.47, -2.0, 16.67], [-5.47, 0.0, 6.68], [0.0, 5.99, 6.68], [0.0, 4.0, 8.68], [-5.47, 2.0, 8.68], [-5.47, 0.0, 10.67], [0.0, 5.99, 10.67], [0.0, 4.0, 12.67], [-5.47, 2.0, 12.67], [-5.47, 0.0, 14.67], [0.0, 5.99, 14.67], [0.0, 4.0, 16.67], [-5.47, 2.0, 16.67], [-4.55, -1.07, 29.16], [-2.12, 5.54, 28.61], [-4.55, 4.19, 28.03], [-0.9, 6.2, 26.63], [-2.12, 4.19, 26.64], [-3.34, -1.79, 26.63], [-4.55, 4.2, 25.1], [-4.56, -1.15, 24.63], [-2.12, 5.49, 24.1], [-5.77, 3.48, 22.63], [-4.55, 5.49, 22.64], [-3.33, 3.49, 22.65], [-2.12, 5.51, 21.17], [-4.53, 4.14, 20.68], [-4.62, -1.22, 19.84], [-3.34, 4.87, 18.68], [-2.14, 6.81, 18.9], [-0.92, 4.78, 18.67], [-6.99, 2.92, 29.16], [-4.55, 1.55, 28.61], [-6.98, 0.2, 28.03], [-3.33, 2.2, 26.63], [-4.56, 0.2, 26.64], [-5.78, 2.2, 26.63], [-6.99, 0.2, 25.1], [-6.99, 2.85, 24.63], [-4.55, 1.49, 24.1], [-0.91, 3.48, 22.64], [-6.98, 1.49, 22.61], [-5.77, -0.52, 22.63], [-4.54, 1.47, 21.14], [-7.0, 0.07, 20.64], [-6.94, 2.7, 19.8], [-5.75, 0.67, 18.66], [-4.46, 2.78, 18.74], [-3.3, 0.83, 18.71], [-2.12, 2.92, 29.16], [-6.99, -2.45, 28.61], [-2.12, 0.2, 28.03], [-5.77, -1.8, 26.63], [-6.99, -3.8, 26.64], [-0.91, 2.2, 26.63], [-2.12, 0.2, 25.1], [-2.12, 2.85, 24.63], [-6.99, -2.5, 24.1], [-3.35, -0.5, 22.67], [-2.12, 1.5, 22.68], [-0.9, 7.48, 22.66], [-6.99, -2.58, 21.11], [-2.14, 0.19, 20.74], [-2.09, 2.84, 19.83], [-0.91, 0.72, 18.73], [-7.05, -1.3, 18.57], [-5.78, 4.67, 18.69]], "relaxed_positions_A": [[-1.82, 0.0, 6.68], [-3.65, 2.0, 6.68], [-3.65, 0.0, 8.68], [-1.82, 2.0, 8.68], [-1.82, 0.0, 10.67], [-3.65, 2.0, 10.67], [-3.64, -0.0, 12.68], [-1.82, 1.99, 12.67], [-1.81, -0.01, 14.69], [-3.6, 1.98, 14.69], [-3.66, -0.07, 16.74], [-1.79, 2.04, 16.73], [-1.82, 4.0, 6.68], [-3.65, 5.99, 6.68], [-3.65, 4.0, 8.68], [-1.82, 5.99, 8.68], [-1.82, 4.0, 10.67], [-3.65, 5.99, 10.67], [-3.65, 4.0, 12.68], [-1.82, 5.99, 12.67], [-1.82, 3.98, 14.64], [-3.67, 5.99, 14.68], [-3.67, 3.97, 16.63], [-1.87, 5.93, 16.6], [-5.47, 4.0, 6.68], [0.0, 2.0, 6.68], [0.0, 0.0, 8.68], [-5.47, -2.0, 8.68], [-5.47, 4.0, 10.67], [0.0, 2.0, 10.67], [-0.01, -0.0, 12.68], [-5.48, -2.0, 12.66], [-5.49, 4.01, 14.65], [-0.01, 1.99, 14.72], [0.0, -0.08, 16.82], [-5.52, -1.95, 16.64], [-5.47, 0.0, 6.68], [0.0, 5.99, 6.68], [0.0, 4.0, 8.68], [-5.47, 2.0, 8.68], [-5.47, 0.0, 10.67], [0.0, 5.99, 10.67], [0.0, 4.0, 12.67], [-5.47, 2.0, 12.67], [-5.46, 0.01, 14.63], [0.01, 6.0, 14.68], [0.03, 4.08, 16.63], [-5.41, 2.02, 16.57], [-4.51, -0.78, 29.23], [-2.08, 5.84, 28.68], [-4.51, 4.49, 28.09], [-0.86, 6.49, 26.7], [-2.08, 4.49, 26.7], [-3.3, -1.5, 26.7], [-4.51, 4.49, 25.17], [-4.51, -0.85, 24.7], [-2.08, 5.79, 24.17], [-5.72, 3.77, 22.68], [-4.5, 5.78, 22.68], [-3.28, 3.78, 22.7], [-2.1, 5.78, 21.19], [-4.47, 4.4, 20.72], [-4.52, -0.96, 19.84], [-3.3, 5.13, 18.69], [-2.04, 7.11, 18.75], [-0.87, 5.05, 18.74], [-6.94, 3.22, 29.23], [-4.51, 1.84, 28.68], [-6.94, 0.49, 28.09], [-3.29, 2.5, 26.7], [-4.51, 0.49, 26.7], [-5.73, 2.5, 26.7], [-6.94, 0.5, 25.17], [-6.95, 3.15, 24.7], [-4.51, 1.79, 24.17], [-0.87, 3.78, 22.69], [-6.94, 1.78, 22.67], [-5.72, -0.23, 22.7], [-4.49, 1.73, 21.19], [-6.94, 0.37, 20.71], [-6.93, 2.97, 19.96], [-5.7, 0.96, 18.74], [-4.54, 3.03, 18.77], [-3.25, 1.15, 18.78], [-2.08, 3.22, 29.23], [-6.94, -2.15, 28.68], [-2.08, 0.49, 28.09], [-5.72, -1.5, 26.7], [-6.95, -3.5, 26.7], [-0.87, 2.5, 26.7], [-2.08, 0.5, 25.17], [-2.08, 3.15, 24.7], [-6.94, -2.21, 24.17], [-3.3, -0.22, 22.72], [-2.07, 1.79, 22.7], [-0.86, 7.77, 22.71], [-6.94, -2.26, 21.19], [-2.1, 0.41, 20.75], [-2.08, 3.13, 19.89], [-0.85, 1.05, 18.89], [-6.94, -1.01, 18.73], [-5.76, 4.95, 18.82]], "largest_force_eV_per_A": 0.079}, "run_times": ["structure search with the learned potential PET-MAD and D3 (102 atoms): 159 s on 16 vCPUs (Intel Xeon).", "r²SCAN+rVV10 relaxation of a slab in our DFT code, 5 runs (48 to 102 atoms): 41 to 2,552 s each on 16 vCPUs (AMD EPYC, Intel Xeon).", "r²SCAN+rVV10 single point of a slab in our DFT code, 2 runs (102 atoms): 492 to 830 s each on 60 vCPUs (AMD EPYC, Intel Xeon).", "r²SCAN+rVV10 single point of a slab in our DFT code, 3 runs (48 to 54 atoms): 62 to 186 s each on 16 vCPUs (AMD EPYC, Intel Xeon)."]}